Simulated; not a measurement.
{"material": "amorphous SiO₂/largely crystalline HfO₂ with an oxide layer of Tb", "family": "dipole layers between amorphous silica and largely crystalline hafnia", "design": {"dopant": "Tb", "codopant": null, "share": 50}, "added_cations_1e14_per_cm2": {"Tb": 7.26}, "method": "Learned potentials made this structure. NEP89 quenched the two films, and PET-MAD relaxed them, and then, with every mass set to 25 u, melted the middle of the stack at 5000 K, held it at 3200 K for 4.5 ps, cooled it to 1400 K in 9 ps and then to 100 K, and relaxed it. r²SCAN in our DFT code at 500 eV (PAW, Γ point, dipole correction) then relaxed it for up to 12 steps, towards 0.12 eV/Å. Atoms tagged 0 stayed where the potentials put them, and those tagged 2 moved as one body. The undoped stacks' and crystalline oxides' values were calculated beforehand in our DFT code, with the same PAW files. A threshold shift is the vacuum step of a blank, which is the same stack with a layer of HfO₂, less this stack's. The learned potential is poor for open 4f shells, so it melted Y in place of Tb, and only the DFT relaxation tells the two apart. There Tb is trivalent, with its 4f electrons held in the core, so their levels are left out of the gap.", "check_against_measurements": "This method missed its check: for six elements, differences between mean shifts were 0.32 V off, where 0.25 was allowed and predicting no change gives 0.44. That supports a large change's direction, and not its size. The other quantities are unchecked. No measured shift was compared for Tb.", "limits": "There is no silicon channel, gate metal or fixed charge, and the layer was put at the interface by hand. The potentials have no explicit long-range electrostatics. PET-MAD's energies favour large dipoles more than r²SCAN's do, so it probably exaggerates differences between layers. The slab's free faces can set its gap. The melt's height is fixed by an assumed volume for each oxide, which the added thickness mostly repeats.", "note": "This is one small glass. Its step scatters from glass to glass by 0.6 to 1.2 V, depending on the layer, so only the mean of many is a prediction. A state's shares are as our DFT code divides it among the atoms, and another division would give other shares.", "caution": "Some of these results are doubtful; see the notes after them.", "zero_of_the_shifts": "The blank only adds HfO₂ to HfO₂, which should shift nothing, yet its vacuum step lies 0.26 ± 0.05 V from that of the stack with no layer, for an unknown cause. So the zero of these shifts is unsure by about that much, and those from the blank were mostly more negative than the measured ones.", "threshold_shift_of_all_cells_V": {"mean": -0.387, "standard_error": 0.08, "cells": 128, "mean_from_the_stack_with_no_layer": -0.123}, "r2SCAN": {"vacuum_step_hafnia_less_silica_eV": -0.37, "slab_gap_eV": 4.188, "highest_filled_state_shares": {"Si": 0.0, "O": 0.94, "Hf": 0.0, "Tb": 0.05}, "lowest_empty_state_shares": {"Si": 0.03, "O": 0.58, "Hf": 0.16, "Tb": 0.23}, "threshold_shift_V": -1.772, "largest_force_left_eV_per_angstrom": 0.091, "dopants": {"Tb": {"effective_coordination_number": 5.13, "oxygen_bond_angstrom": 2.268, "share_of_its_oxygens_on_Si": 0.37, "share_of_its_oxygens_on_Hf": 0.6}}, "Si_O_Si_bridges": 42, "oxygens_on_one_Si": 12, "O_O_bonds": 0}, "structure_from_the_learned_potentials": {"cell_angstrom": [10.5, 10.5, 30.0], "elements": "Si Si O O O Si O Si Si O O Si O O Si O O O O O O Si O O Si Si Si Si O O O Si O O O O Si O Si O O O O O Si O O O Si O O Si O Si O O Si O O O Si O Si O O O O O Si O Si O Hf O Hf O O O O O O O O O Hf Hf Hf Hf O O O O O O O Hf Hf Hf O O O O O Hf Hf O O O O Hf O Hf O O O Hf O Hf Hf O Hf O O Hf O O O O Hf Hf Hf O Hf O O O O O Hf O Hf O O O O Tb Tb O O O O O O O O Tb Tb Tb O O Tb Tb Tb O", "tags": "11010011101110000100101101000010011000100000001101111100010111110011101111111111112121212122211211222122222122221212212212121221212111212111122211111111111111111111", "positions_angstrom": [[8.879, 0.531, 14.762], [5.748, 7.573, 9.83], [6.332, 1.3, 5.499], [2.988, 5.142, 10.577], [5.314, 8.679, 8.707], [4.929, 1.329, 6.353], [3.771, 2.599, 10.601], [7.262, 3.749, 10.661], [3.967, 4.6, 14.59], [9.841, 3.925, 7.226], [8.254, 4.5, 11.733], [8.257, 1.138, 11.787], [7.8, 9.847, 15.262], [1.359, 10.039, 5.746], [8.41, 9.022, 7.693], [3.289, 8.158, 5.926], [5.456, 6.79, 6.722], [0.082, 5.873, 12.057], [3.045, 9.826, 7.939], [9.927, 9.384, 7.264], [4.309, 7.212, 10.48], [8.284, 3.799, 7.688], [1.649, 1.121, 10.759], [3.339, 0.749, 12.64], [10.483, 0.13, 6.391], [7.854, 8.155, 15.266], [7.74, 1.018, 6.274], [6.879, 6.454, 7.417], [4.402, 2.863, 6.433], [0.426, 1.409, 7.261], [0.283, 3.327, 11.76], [3.821, 6.833, 6.705], [3.861, 0.31, 5.663], [5.726, 4.307, 10.555], [9.814, 4.292, 13.903], [8.003, 7.577, 7.088], [0.567, 2.962, 7.652], [3.082, 6.84, 8.184], [0.421, 2.151, 10.652], [7.867, 2.301, 7.26], [8.279, 9.181, 9.285], [9.19, 0.723, 5.52], [6.716, 6.516, 9.036], [3.444, 5.372, 6.079], [4.472, 10.071, 8.712], [1.948, 3.514, 7.078], [5.548, 0.958, 16.551], [4.099, 0.038, 10.213], [2.856, 9.693, 6.309], [8.366, 1.349, 13.391], [7.181, 2.197, 11.165], [2.926, 6.603, 9.802], [6.73, 7.97, 11.05], [9.767, 4.46, 12.305], [8.104, 3.951, 9.28], [0.556, 2.949, 9.271], [3.469, 4.04, 7.028], [2.112, 6.281, 17.516], [7.447, 10.14, 7.055], [7.345, 7.578, 13.872], [4.148, 4.077, 10.115], [2.454, 4.401, 15.245], [0.469, 7.388, 11.464], [1.304, 8.014, 12.665], [3.98, 4.497, 8.533], [5.157, 0.792, 7.887], [1.468, 7.229, 10.183], [7.796, 10.109, 11.672], [3.246, 1.125, 11.097], [7.414, 4.981, 6.992], [8.132, 8.788, 10.836], [9.588, 1.266, 10.874], [4.175, 10.442, 20.643], [7.381, 8.565, 19.218], [7.0, 2.202, 17.332], [4.885, 5.574, 15.547], [1.604, 7.82, 15.247], [4.229, 1.587, 19.638], [2.491, 9.247, 20.703], [4.545, 5.642, 18.958], [1.918, 6.663, 20.289], [9.608, 0.37, 19.557], [2.49, 9.698, 24.492], [5.958, 9.778, 21.034], [2.488, 3.014, 22.967], [9.423, 3.736, 15.788], [5.987, 8.263, 22.972], [7.841, 10.157, 20.36], [4.238, 6.86, 22.486], [6.583, 7.736, 16.312], [9.489, 9.694, 24.497], [7.738, 9.382, 22.68], [2.487, 1.638, 24.439], [7.595, 4.103, 16.32], [3.126, 3.191, 17.939], [4.24, 0.349, 24.064], [0.518, 7.434, 16.868], [7.931, 4.025, 20.232], [2.488, 6.889, 24.442], [0.738, 9.382, 22.676], [0.741, 6.861, 22.485], [7.532, 5.637, 19.07], [0.738, 4.132, 22.674], [5.988, 3.015, 22.967], [7.739, 0.348, 24.065], [2.486, 4.447, 24.493], [7.737, 6.862, 22.486], [0.294, 2.788, 16.984], [4.237, 1.611, 22.483], [7.739, 5.598, 24.065], [0.741, 1.61, 22.481], [9.488, 3.014, 22.966], [10.119, 7.662, 18.708], [5.99, 4.443, 24.496], [1.455, 0.895, 19.093], [4.238, 5.598, 24.067], [7.74, 1.61, 22.482], [1.722, 4.354, 17.188], [0.739, 5.598, 24.064], [9.489, 6.885, 24.439], [10.411, 2.256, 19.059], [4.239, 4.132, 22.679], [9.421, 8.733, 20.905], [9.488, 8.264, 22.971], [9.413, 5.495, 20.812], [4.242, 9.384, 22.675], [9.488, 1.634, 24.435], [6.073, 3.447, 20.814], [2.49, 8.265, 22.97], [0.71, 9.52, 19.64], [0.739, 0.349, 24.063], [4.268, 9.203, 14.326], [0.979, 5.093, 20.75], [2.55, 3.719, 20.848], [5.988, 9.692, 24.501], [5.776, 3.463, 18.135], [9.489, 4.445, 24.494], [9.6, 2.948, 20.855], [4.29, 3.676, 19.637], [7.111, 0.663, 18.725], [8.675, 7.106, 19.838], [5.99, 1.632, 24.434], [7.739, 4.132, 22.677], [5.986, 6.884, 24.442], [8.497, 2.926, 18.607], [4.593, 1.012, 14.463], [1.916, 9.726, 14.157], [4.64, 3.21, 14.229], [1.597, 8.949, 17.944], [10.36, 0.012, 14.556], [9.53, 8.068, 11.196], [4.338, 9.527, 18.699], [0.073, 5.402, 16.204], [2.799, 0.728, 15.562], [8.577, 1.722, 15.872], [1.431, 6.065, 14.03], [5.181, 7.358, 14.102], [6.189, 9.56, 17.549], [0.649, 4.23, 18.993], [3.579, 5.758, 13.45], [6.135, 5.498, 17.327], [3.259, 7.44, 18.959], [3.156, 0.95, 17.658], [9.258, 7.761, 15.909]]}, "structure_after_r2SCAN": {"cell_angstrom": [10.5, 10.5, 30.0], "elements": "Si Si O O O Si O Si Si O O Si O O Si O O O O O O Si O O Si Si Si Si O O O Si O O O O Si O Si O O O O O Si O O O Si O O Si O Si O O Si O O O Si O Si O O O O O Si O Si O Hf O Hf O O O O O O O O O Hf Hf Hf Hf O O O O O O O Hf Hf Hf O O O O O Hf Hf O O O O Hf O Hf O O O Hf O Hf Hf O Hf O O Hf O O O O Hf Hf Hf O Hf O O O O O Hf O Hf O O O O Tb Tb O O O O O O O O Tb Tb Tb O O Tb Tb Tb O", "tags": "11010011101110000100101101000010011000100000001101111100010111110011101111111111112121212122211211222122222122221212212212121221212111212111122211111111111111111111", "positions_angstrom": [[9.288, 0.969, 14.793], [5.794, 7.603, 9.842], [6.332, 1.3, 5.499], [3.057, 5.201, 10.592], [5.314, 8.679, 8.707], [4.929, 1.329, 6.353], [3.925, 2.657, 10.511], [7.354, 3.881, 10.72], [4.477, 5.072, 14.445], [9.841, 3.925, 7.226], [8.405, 4.69, 11.707], [8.35, 1.253, 11.833], [8.332, 10.271, 15.456], [1.359, 10.039, 5.746], [8.41, 9.022, 7.693], [3.289, 8.158, 5.926], [5.456, 6.79, 6.722], [0.248, 6.083, 12.125], [3.045, 9.826, 7.939], [9.927, 9.384, 7.264], [4.353, 7.265, 10.479], [8.284, 3.799, 7.688], [1.762, 1.276, 10.898], [3.639, 0.994, 12.637], [10.483, 0.13, 6.391], [8.399, 8.584, 15.263], [7.74, 1.018, 6.274], [6.879, 6.454, 7.417], [4.402, 2.863, 6.433], [0.426, 1.409, 7.261], [0.38, 3.509, 11.735], [3.821, 6.833, 6.705], [3.861, 0.31, 5.663], [5.808, 4.43, 10.588], [9.992, 4.47, 13.916], [8.003, 7.577, 7.088], [0.567, 2.962, 7.652], [3.082, 6.84, 8.184], [0.505, 2.264, 10.713], [7.867, 2.301, 7.26], [8.279, 9.181, 9.285], [9.19, 0.723, 5.52], [6.716, 6.516, 9.036], [3.444, 5.372, 6.079], [4.472, 10.071, 8.712], [1.948, 3.514, 7.078], [6.053, 1.542, 16.482], [4.102, 0.063, 10.206], [2.856, 9.693, 6.309], [8.501, 1.484, 13.421], [7.276, 2.348, 11.275], [2.966, 6.662, 9.815], [6.769, 8.035, 11.083], [9.922, 4.67, 12.33], [8.104, 3.951, 9.28], [0.556, 2.949, 9.271], [3.469, 4.04, 7.028], [2.684, 6.816, 17.442], [7.447, 10.14, 7.055], [7.865, 8.13, 13.83], [4.242, 4.166, 10.116], [3.014, 4.857, 15.192], [0.568, 7.595, 11.495], [1.426, 8.321, 12.619], [3.98, 4.497, 8.533], [5.157, 0.792, 7.887], [1.537, 7.336, 10.196], [7.818, 10.251, 11.627], [3.384, 1.244, 11.093], [7.414, 4.981, 6.992], [8.178, 8.886, 10.866], [9.694, 1.352, 10.946], [4.765, 11.03, 20.567], [7.909, 9.199, 19.178], [7.505, 2.762, 17.31], [5.466, 6.029, 15.352], [2.164, 8.289, 15.168], [4.791, 2.202, 19.628], [3.096, 9.822, 20.677], [5.059, 6.229, 18.92], [2.08, 7.509, 20.01], [10.18, 0.959, 19.476], [3.102, 10.512, 24.454], [6.548, 10.36, 20.982], [3.1, 3.827, 22.928], [9.937, 4.208, 15.858], [6.6, 9.076, 22.934], [8.42, 10.774, 20.295], [4.85, 7.673, 22.448], [7.188, 8.159, 16.341], [10.102, 10.508, 24.458], [8.35, 10.195, 22.641], [3.1, 2.451, 24.4], [8.116, 4.634, 16.338], [3.709, 3.762, 17.911], [4.852, 1.162, 24.025], [1.092, 7.953, 16.815], [8.521, 4.664, 20.142], [3.101, 7.702, 24.403], [1.351, 10.195, 22.638], [1.353, 7.674, 22.447], [8.088, 6.259, 18.987], [1.35, 4.945, 22.635], [6.6, 3.828, 22.928], [8.352, 1.161, 24.026], [3.098, 5.26, 24.455], [8.349, 7.675, 22.447], [0.894, 3.277, 16.996], [4.849, 2.424, 22.444], [8.351, 6.411, 24.027], [1.353, 2.423, 22.442], [10.101, 3.827, 22.928], [10.5, 8.387, 18.49], [6.602, 5.256, 24.457], [2.044, 1.44, 19.108], [4.85, 6.411, 24.029], [8.352, 2.423, 22.444], [2.302, 4.878, 17.133], [1.351, 6.411, 24.026], [10.101, 7.698, 24.401], [11.003, 2.83, 19.063], [4.851, 4.946, 22.64], [10.011, 9.36, 20.834], [10.101, 9.077, 22.932], [9.966, 6.166, 20.736], [4.854, 10.198, 22.637], [10.101, 2.447, 24.397], [6.67, 4.15, 20.776], [3.102, 9.078, 22.931], [1.275, 10.044, 19.58], [1.352, 1.162, 24.024], [4.855, 9.671, 14.317], [1.493, 5.8, 20.653], [3.139, 4.518, 20.797], [6.6, 10.505, 24.462], [6.327, 4.029, 18.141], [10.101, 5.258, 24.455], [10.223, 3.659, 20.803], [4.868, 4.275, 19.637], [7.637, 1.254, 18.678], [9.206, 7.756, 19.755], [6.602, 2.446, 24.395], [8.351, 4.946, 22.638], [6.598, 7.697, 24.403], [9.088, 3.501, 18.548], [5.093, 1.463, 14.367], [2.334, 10.229, 14.146], [5.096, 3.672, 14.011], [2.164, 9.5, 17.862], [10.776, 0.526, 14.491], [9.6, 8.21, 11.2], [4.89, 10.136, 18.641], [0.661, 5.875, 16.06], [3.301, 1.204, 15.492], [9.067, 2.221, 15.835], [1.853, 6.497, 13.999], [5.689, 7.824, 13.884], [6.761, 10.106, 17.449], [1.223, 4.849, 18.931], [4.006, 6.225, 13.336], [6.626, 6.054, 17.252], [3.795, 8.04, 18.931], [3.703, 1.512, 17.61], [9.858, 8.156, 15.73]]}, "notes_on_the_results": {"known_limit": "Where our DFT code holds a lanthanide's 4f shell in the core, it uses pslibrary's PAW files with an added f projector. That projector was set by agreement with VASP, so a repeat in VASP isn't wholly independent. "}, "run_times": ["melt and quench of 2 cells with the learned potential PET-MAD, 64 runs (164 atoms): 2,140 to 5,360 s each on 4 vCPUs (AMD EPYC, Intel Xeon).", "r²SCAN relaxation in our DFT code, 128 runs (164 atoms): 125 to 1,209 s each on 16 vCPUs (AMD EPYC, Intel Xeon).", "HSE06 single point in our DFT code, 4 runs (164 atoms): 485 to 1,834 s each on 16 vCPUs (AMD EPYC, Intel Xeon)."]}